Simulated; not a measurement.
{"formula": "LaAu2GaSn", "space_group": "P4/nmm", "property": "surface energy and work function", "of": {"face": "(1 0 1)", "termination": "half a plane of La, with AuGa at 1.02 Å beneath it as cut"}, "method": {"name": "r²SCAN on a slab", "program": "dft", "known_error": "In our r²SCAN tests, work functions were 0.2 eV too low on average and up to 0.7 (37 faces of 16 crystals), and five elements' mean surface energies within 21% of measurement; compounds' are untested."}, "notes": ["The surface stress is rough: in our test on one face of a metal, it went from 0.8 to 1.9 N/m with the mesh and the thickness.", "The cut leaves half of one plane on each side, and a face that ends in a whole plane can have very different values.", "The cut breaks 18.7 La–Au (3.52 to 3.60 Å), 7.5 La–Sn (3.47 Å), 3.7 Au–Au (3.24 Å), 3.7 Au–Ga (2.58 Å), 3.7 Au–Sn (2.75 Å) and 3.7 La–Ga (3.46 Å) bonds per nm², for the two new faces together.", "The slab is bare and stoichiometric. A learned potential (PET-OMat) chose its cut and starting positions, from which r²SCAN relaxed it, with its middle held. A reconstruction may have been missed, and no other thickness was tried.", "The values leave out spin–orbit coupling."], "structure": {"origin_choice": 2, "cell": {"a": 4.577, "c": 10.758}, "sites": [["La", "2c", 0.25, 0.25, 0.2587], ["Au", "2a", 0.75, 0.25, 0], ["Au", "2c", 0.25, 0.25, 0.6117], ["Ga", "2b", 0.75, 0.25, 0.5], ["Sn", "2c", 0.25, 0.25, 0.8588]], "relaxed_in": "r²SCAN", "starting_structure": "a calculated one from the Open Quantum Materials Database", "slab": {"atoms": 30, "thickness_A": 12.6, "surface_cell": {"a": 4.58, "b": 11.69, "gamma": 90.0}}}, "values": {"surface_energy_J_per_m2": 1.0, "work_function_eV": 3.4, "tensile_surface_stress_averaged_over_directions_N_per_m": 0.6, "outer_atoms_move_out_from_slab_middle_A": {"La": -0.3}}, "ground_state": {"method": "r²SCAN", "program": "dft", "energy_above_hull_meV_per_atom": 0, "magnetic_order": "none"}, "notes_on_the_results": {"notes": ["Another cut of this face gives 1.05 J/m², as the mean of its two sides."]}, "run_times": {"this_property": ["The learned potential PET-OMat, first guess at the structure, which DFT may not use (10 atoms): 9 s on 4 vCPUs (Intel Xeon).", "The learned potential PET-OMat, screening and relaxations of candidate slabs, 3 runs (at most 112 atoms): from 45 s (1 face) to 5.0 min (13 faces) on 16 vCPUs, summing to 7.5 min.", "r²SCAN relaxation in a fixed cell, 4 runs (cell with vacuum): from 71 s (20 atoms, 36 k-points, 5 steps) to 2.3 min (30 atoms, 32 k-points, 8 steps) on 16 vCPUs, summing to 6.4 min.", "r²SCAN single point, 7 runs: from 12 s (20 atoms, 567 k-points) to 3.3 min (30 atoms, 60 k-points, cell with vacuum) on 16 vCPUs, summing to 6.6 min.", "Together these used 5.5 vCPU-hours.", "These runs were for 4 cuts of its faces together."]}}